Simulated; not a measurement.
{"formula": "Y7MnCl12", "space_group": "R-3", "property": "magnetic ordering temperature, exchange couplings and magnons", "method": {"name": "r²SCAN+rVV10 fit to collinear orders' energies, with a classical Monte Carlo", "program": "The DFT code and UppASD 6.0.2", "known_error": "On insulators in our tests, it came within a quarter of the measured ordering temperature for 8 of 17, and was mostly too high."}, "notes": ["The couplings are from the energies of collinear orders, with the relaxed crystal held. 6 runs were made, in cells of up to 40 atoms. The k-meshes have 18 to 27 points.", "The Curie–Weiss temperature is much rougher than an ordering temperature, and can have the wrong sign where couplings compete.", "A coupling's neighbours are the number of such pairs that an atom of its first site has, on average.", "With the same couplings, quantum spins S would have mean-field and Curie–Weiss temperatures (S + 1)/S times as large as these classical ones.", "For Cr, Mn, Fe and Ni, r²SCAN's couplings are about 1.2 to 2.2 times too strong (judging by Alaei et al., arXiv:2504.15764). Classical spins order too low, which partly hides that in the temperature.", "The remaining notes are on the crystal's structure and ground state.", "Without a U, the gap in r²SCAN+rVV10 of a compound with moments on an open d shell can be several times too narrow.", "r²SCAN+rVV10 can choose the wrong magnetic order, or give one to a crystal that really has none."], "caution": "Some of these results are doubtful; see the notes after them.", "structure": {"cell": {"a": 13.974, "c": 9.743}, "sites": [["Y", "3a", 0, 0, 0], ["Y", "18f", 0.0425, 0.171, 0.3482], ["Mn", "3b", 0, 0, 0.5], ["Cl", "18f", 0.0189, 0.5841, 0.1578], ["Cl", "18f", 0.045, 0.1731, 0.8433]], "relaxed_in": "r²SCAN+rVV10", "starting_structure": "a guess, made by putting other elements into a known structure and scaling its cell"}, "values": {"neel_temperature_K": 17, "mean_field_temperature_K": 24, "curie_weiss_temperature_K": -24, "model_keeps_the_order": true, "magnon_bandwidth_meV": 6.1, "mean_spins_with_what_they_induce_μB": {"Mn": 2.0}, "chief_couplings": [{"pair": "Mn–Mn", "distance_Å": 8.7, "neighbours": 6, "spins": "opposed", "J_meV": -1.01}]}, "ground_state": {"method": "r²SCAN+rVV10", "program": "dft", "energy_above_hull_meV_per_atom": 78, "magnetic_order": "antiferromagnetic"}, "notes_on_the_results": {"notes": ["They are fitted to E = −Σ J e·e over pairs of unit vectors, so a positive J favours parallel spins. There is 1 coupling, out to 8.7 Å, which takes in those of longer bonds. The fit misses the energies by 0.05 meV per spin, where those energies span 6.1 meV per spin.", "All of one atom's couplings add up to: Mn +6.09 meV. In such a sum each counts as positive where it favours this order. In the model, parallel spins lie 6.1 meV per spin above this order, with the structure held.", "In the model this order is stable against every small turn, so no spiral, canting or other order lies lower.", "The order's stiffness depends on distant couplings, which stand in for all longer ones, so the Monte Carlo's figure is rough.", "The magnons are from linear spin-wave theory without anisotropy, and long waves travel at 5.3 km/s in the fastest direction and 3.0 in the slowest. But the long waves depend too much on distant couplings for that to be given as a value."]}, "run_times": {"this_property": ["r²SCAN+rVV10 single point, 6 runs (40 atoms, spin-polarised): from 23 s (3×3×3 k-mesh) to 51 s (18 k-points) on 16 vCPUs (Intel Xeon), summing to 4.2 min.", "UppASD, classical Heisenberg Monte Carlo temperature scan with the model's ground state and spin waves (2 spins and 6 couplings per cell, supercells of some thousands of spins): 15 s on 16 vCPUs (Intel Xeon).", "Together these used 71 vCPU-minutes."]}}